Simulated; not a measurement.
{"formula": "Y2OS2", "space_group": "P2_1/c", "property": "point defect", "of": {"defect": "interstitial S"}, "method": {"name": "r²SCAN supercell at one k-point, searched from several starting structures in PBEsol, relaxed in VASP, given its energies by single points in our DFT code, corrected for its size, and set against HSE06's band edges", "program": "VASP 6.6.1 for the supercells' structures, with our DFT code for their energies, our DFT code for the band edges and the permittivity, and pydefect 0.10.1 for the correction", "known_error": "This sort of defect wasn't checked systematically, but donors' levels deeper than 0.1 eV were 0.4 eV from measured ones on average, and anion vacancies' 0.6 eV; formation energies were 0.5 eV off for Schottky and Frenkel pairs, nearly all in halides, and a like calculation of neutral oxygen vacancies was 0.8 eV off. All those tests but the oxygen vacancies' had VASP's energies for the supercells, and not our DFT code's. The cells weren't relaxed again in our DFT code, which would usually change the energies only slightly. A capture's relaxation and emission peak are more sensitive to that."}, "notes": ["The remaining notes are on the crystal's structure and ground state.", "The gap in r²SCAN is typically 20 to 30% too narrow, by our tests."], "values": {"host_band_gap_eV": 3.58, "stable_charges": [2, 0, -2], "further_charges_may_be_stable": true, "transition_levels": [{"charges": "+2/0", "above_valence_band_eV": 0.54, "below_conduction_band_eV": 3.05}, {"charges": "0/-2", "above_valence_band_eV": 2.43, "below_conduction_band_eV": 1.15}], "formation_energy_with_fermi_level_at_valence_band_top_eV": {"+2": 0.31, "+1": 0.94, "0": 1.38, "-1": 4.09, "-2": 6.24}, "formation_energy_with_fermi_level_in_mid_gap_eV": 1.38, "growth_for_these_energies": {"favours_the_defect": "most", "chemical_potentials_from_elements_at_0_K_eV": {"S": 0.0}, "in_equilibrium_with": ["the phases into which the crystal would decompose, in its place", "elemental S"]}, "opposite_growth": {"chemical_potentials_from_elements_at_0_K_eV": {"S": -2.69}, "in_equilibrium_with": ["the phases into which the crystal would decompose, in its place", "solid Y₂S₃ (structure by analogy)", "solid Y₃S₄ (structure by analogy)"], "adds_to_formation_energy_eV": 2.69}, "capture_of_a_carrier": {"charge_before": -2, "captures": "hole", "zero_phonon_line_eV": 2.16, "relaxation_energy_eV": 0.9, "mean_phonon_energy_meV": 32, "huang_rhys_factor": null, "classical_barrier_to_nonradiative_capture_eV": null, "emission_peak_if_radiative_eV": 1.26, "emission_width_at_300_K_eV": 0.54}}, "structure": {"cell": {"a": 8.282, "b": 6.89, "c": 6.866, "beta": 99.48}, "sites": [["Y", "4e", 0.0757, 0.1444, 0.3217], ["Y", "4e", 0.3612, 0.5541, 0.2497], ["O", "4e", 0.1166, 0.0872, 0.6494], ["S", "4e", 0.1801, 0.6335, 0.5758], ["S", "4e", 0.4241, 0.2234, 0.4694]], "relaxed_in": "r²SCAN", "starting_structure": "a measured one from the Crystallography Open Database"}, "ground_state": {"method": "r²SCAN", "program": "our DFT code", "energy_above_hull_meV_per_atom": 11, "magnetic_order": "none"}, "notes_on_the_results": {"notes": ["Charges from +2 to −2 were calculated, in a supercell of 60 atoms whose images lie 9.7 Å apart. There, at one mean-value k-point, away from Γ, VASP relaxed a range of defect structures with PBEsol, and then, with r²SCAN, the best at each charge that the defect held. A relaxation stops, often at its first step in the second functional, once it is predicted to gain under 4 meV more in the first or 8 meV in the second, and that gain is counted. One that runs out of steps may have up to 50 meV left. The size correction (after Kumagai and Oba) uses a static permittivity of 15.8 to 17.3 by axis.", "Aligned by the mean electrostatic potential, HSE06's valence-band top lies 0.43 eV below r²SCAN's, and its conduction-band bottom 0.19 eV above r²SCAN's, whose gap is 2.97 eV with the supercell's settings. Unless it is said below, a deep level stays put while those edges move, so its depth changes by that edge's shift.", "The formation energies and levels are from single points in our DFT code with r²SCAN, at the same k-point, on the structures that VASP relaxed: the perfect cell's and the defect's at charges of +2, +1, 0, −1 and −2, and also as the trapped hole distorts it. The elements' energies are our DFT code's too, as the chemical potentials are. The structures, the spins, the orbitals that decide which states count and the relaxation that follows a capture are VASP's. So are r²SCAN's own gap and band edges above. The further structures were compared by VASP's energies too.", "The level (+2/0) takes more than one electron at once, but there the charge +1 lies 0.10 eV higher, so near that a negative U isn't shown. The level (0/−2) takes more than one electron at once (negative U), and there the charge −1 lies 0.27 eV higher.", "At a charge of −2, it has 4 Y at 2.54 to 3.01 Å and 3 S at 2.79 to 3.05 Å, and one S atom has moved 1.3 Å away from it. At a charge of 0, it has 1 S at 2.07 Å, and one S atom has moved 0.8 Å away from it. At a charge of +2, it has 2 S at 2.10 Å.", "These energies put the crystal 11 meV per atom above its competing phases of other formulas, which is within the functional's error, so it is taken as level with them, which narrows the chemical potentials' range or fixes them.", "At a charge of −2 the defect can capture a hole from the valence-band top, which frees 2.16 eV. The atoms then move, and give 0.90 eV to phonons, so the emission peaks at 1.26 eV. Of that relaxation, 0.19 eV is the correction for the cell's size, mostly for the ions' polarisation beyond it. The motion and its forces are only those within the cell. By the forces that set off that motion, the phonons' mean energy is 32 meV. That makes the band 0.40 eV wide at half its height in the cold, and 0.54 eV at 300 K. The classical barrier to capture and the Huang–Rhys factor are too sensitive to the small forces that were left on the initial structure to be given. Any error in HSE06's gap passes into these energies. This capture is at the level (−1/−2), 2.16 eV above the valence-band top and 1.42 eV below the conduction-band bottom. That isn't among the levels above, since the state at a charge of −1 misses being stable by 0.27 eV where it comes nearest. In that state, with one unpaired electron and 64% of the atoms' spin on two S, it has 2 S at 2.48 to 2.80 Å and 3 Y at 2.62 to 2.89 Å, and one S atom has moved 1.0 Å away from it. Stiff modes rule the phonons' mean energy, so a Huang–Rhys factor made from it would be a lower bound. In our tests in GaN, this method's emission peaks were 0.15 to 0.9 eV too low.", "Its structures include those of a second search, for the crystal's doping limits, which chooses its own starting structures and charges. The best structure at a charge of −2 came from the search for a trapped hole, one of whose distortions stays when the hole is taken out. That search was then made again. Each of those new best structures, as PBEsol had it, was also relaxed at the charges beside its own, which gave no clearly lower state in which the defect holds its charge. Such a structure was kept in place of the first search's only if r²SCAN put it over 0.05 eV lower, both with and without the size correction and the band edges' moves. As a check, the structure that traps the hole was relaxed in r²SCAN without it, at a charge of −2. It ended level with the state that is counted, or 0.01 eV below it with the size correction. The values leave that gain out.", "O₂ is taken as no richer than at 1000 K and 1 bar, and all else is at 0 K. With the Fermi level less than 0.46 eV below the conduction-band bottom its energy is below zero, so it would form until it had pushed the Fermi level back.", "Each charge's spin was chosen at a k-point that splits degenerate levels, and in PBEsol unless another came close there, so a higher one may be the true one. Only its likeliest places were calculated, so a lower one may have been missed. Only the nearest neighbours are listed, so longer bonds may be left out. HSE06 often makes so wide a gap too narrow, by a few tenths of an eV or, in the widest, by over 2 eV, so levels may lie further from one edge or both than is given, and one just inside the true gap may be missed. The edges' error also passes into the formation energies of charged states, and of those with a shallow or localised carrier."]}, "run_times": {"this_property": ["Our DFT code, r²SCAN single point (20 atoms, 24 k-points): 11 s on 4 vCPUs (AMD EPYC).", "Our DFT code, HSE06 single point with band energies (20 atoms, 24 k-points, bands at 1 k-point): 1.8 min on 16 vCPUs (AMD EPYC).", "Our DFT code, r²SCAN single point with band energies (20 atoms, 54 k-points, bands at 4 k-points): 18 s on 4 vCPUs (AMD EPYC).", "Our DFT code, r²SCAN DFPT Γ-point phonons, permittivity and Born charges with their ground state (20 atoms, 24 k-points, further k-points of its own for the field's response): 55 s on 16 vCPUs (AMD EPYC).", "pydefect, finite-size charge corrections, 41 runs: 2 to 7 s each on 4 vCPUs, summing to 2.3 min.", "Our DFT code, r²SCAN single point, 7 runs (1 k-point): from 20 s (60 atoms) to 56 s (61 atoms, spin-polarised, charged cell) on 4 vCPUs (Intel Xeon), summing to 3.9 min.", "Our DFT code, r²SCAN single point with band energies (20 atoms, 54 k-points, bands at 13 k-points): 24 s on 4 vCPUs (Intel Xeon).", "Its runs, timed or not, include those on the perfect crystal, and any on an element, but not those behind its hull of competing phases."]}}